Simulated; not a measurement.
{"formula": "Na3UO4", "space_group": "P2/c", "property": "effective masses", "method": {"name": "r²SCAN+U without spin–orbit coupling or phonons, as the bare bands' conductivity masses, averaged over each edge's carriers at 300 K", "program": "The DFT code and BoltzTraP2 26.3.1"}, "notes": ["A carrier's mass is the harmonic mean over directions.", "The distance to the next band is the least at one k-point, among the states within 0.1 eV of the edge.", "The moments are held in their order, which a real crystal may have lost at 300 K. Another order, even of nearly the same energy, can halve or double a heavy mass.", "Values are capped at 50 mₑ. A heavier mass is only rough, and the interpolation's noise can make it far too light.", "These masses can depend strongly on the U, and with the same U two codes differed by a quarter in one of our tests. Real carriers in such a crystal may hop as small polarons, which are left out.", "In reality an actinide's 5f bands are much changed by spin–orbit coupling and by correlation, which are left out, so the figures for any edge that is made of them are only a rough guide.", "Coordinates of k are in the reciprocal axes of the conventional cell.", "The remaining notes are on the crystal's structure and ground state.", "The ground state's moments on uranium are the spins alone, without the orbital moments that spin–orbit coupling brings. The real moments on uranium, and their order, may be quite different, or they may vanish.", "In our tests on UO₂, CeO₂ and CeF₃, the gap in r²SCAN+U was about 1 to 3 eV too narrow (against the measured gaps in Chen and Kaltsoyannis, J. Phys. Chem. C 126, 11426, 2022; Lukens et al., Chemical Science, 2023; and Itoh et al., Journal of Luminescence, 2009).", "With spin–orbit coupling a gap in r²SCAN+U is usually too narrow, so it needn't be nearer the real one than the gap without.", "r²SCAN+U can choose the wrong magnetic order, or give one to a crystal that really has none."], "caution": "Some of these results are doubtful; see the notes after them.", "structure": {"cell": {"a": 5.836, "b": 6.75, "c": 5.906, "beta": 110.49}, "sites": [["Na", "2e", 0, 0.0957, 0.25], ["Na", "2e", 0, 0.6327, 0.25], ["Na", "2f", 0.5, 0.8771, 0.25], ["U", "2f", 0.5, 0.3605, 0.25], ["O", "4g", 0.2689, 0.15, 0.0332], ["O", "4g", 0.2924, 0.4026, 0.5049]], "relaxed_in": "r²SCAN+U (U = 1 eV on uranium)", "starting_structure": "a calculated one from the Alexandria database"}, "values": {"electron_mass_mₑ": 12, "electron_masses_by_direction_mₑ": {"along c": 4.6, "along b": "over 50", "normal to the bc plane": "over 50"}, "electron_density_of_states_mass_mₑ": 14, "effective_density_of_conduction_states_at_300_K_per_cm3": 1.3e+21, "conduction_bottom_at": "zone-boundary point k = (0.5, 0, 0)", "distance_to_the_next_conduction_band_of_its_spin_eV": 0.19, "hole_mass_mₑ": "over 50", "hole_masses_by_direction_mₑ": {"at 4° from [10−1]": "over 50", "at 5° from [101]": "over 50", "along b": "over 50"}, "hole_density_of_states_mass_mₑ": 38, "effective_density_of_valence_states_at_300_K_per_cm3": 5.9e+21, "valence_top_at": "zone-boundary point k = (0, 0.5, 0.5)", "distance_to_the_next_valence_band_of_its_spin_eV": 1.27}, "ground_state": {"method": "r²SCAN+U", "program": "dft", "energy_above_hull_meV_per_atom": 6, "magnetic_order": "antiferromagnetic"}, "notes_on_the_results": {"notes": ["Electrons, whose edge lies at the zone-boundary point k = (0.5, 0, 0): 4.62 mₑ along c, 54 along b and 140 normal to the bc plane, with a harmonic mean of 12.4. Their density-of-states mass, with all bands and valleys, is 13.6 mₑ. At the edge's own wavevector, the next band of its spin lies 0.43 eV higher. Among the states within 0.1 eV of the edge, that vertical distance falls to about 0.19 eV.", "Holes, whose edge lies at the zone-boundary point k = (0, 0.5, 0.5): 170 mₑ at 4° from [10−1], 310 at 5° from [101] and 11000 along b, with a harmonic mean of 320. Their density-of-states mass, with all bands and valleys, is 38.0 mₑ. At the edge's own wavevector, the next band of its spin lies 1.29 eV lower. Among the states within 0.1 eV of the edge, that vertical distance falls to about 1.27 eV.", "The remaining notes are on the crystal's structure and ground state.", "The crystal lies 6 meV per atom above another structure of this formula, one built by analogy with a form of Na₃NpO₄, in space group Fmmm."], "on_the_method": {"known_error": "We have no test on magnets or on bands as narrow as its electrons' and holes', whose masses depend strongly on the functional and the U, and whose real carriers often hop as small polarons."}}, "run_times": {"this_property": ["r²SCAN+U single point with band energies, 5 runs (16 atoms, 192 k-points, spin-polarised): from 33 s (bands at 1 k-point) to 2.9 min (bands at 295 k-points) on 16 vCPUs, summing to 7.8 min.", "BoltzTraP2, band interpolation and Boltzmann transport (16 atoms, 10 bands, 331 irreducible k-points): 7 s on 4 vCPUs (AMD EPYC).", "Together these used 2.1 vCPU-hours."]}}